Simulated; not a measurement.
{"formula": "K3Tl3AgBr8", "space_group": "C2/m", "property": "band gap", "method": {"name": "HSE06, without phonons or spin–orbit coupling, but for the values that name the coupling", "program": "dft", "known_error": "We have no test on such magnets, and in our tests on 44 magnetic insulators of 3d metals HSE06 missed the measured gap by 0.7 eV on average."}, "notes": ["Whether the gap is direct is judged in the zone of the magnetic cell, which is twice as large as the crystal's primitive cell and folds its bands.", "That is with the moments along c, and is only an estimate, since a magnet's band edges may be other states in the two methods.", "The remaining notes are on the crystal's structure and ground state.", "r²SCAN+rVV10 can choose the wrong magnetic order, or give one to a crystal that really has none."], "caution": "The crystal's structure or ground state is in some doubt; see the notes after the results.", "structure": {"cell": {"a": 15.801, "b": 9.124, "c": 9.301, "beta": 124.86}, "sites": [["K", "2a", 0, 0, 0], ["K", "4e", 0.25, 0.25, 0], ["Tl", "2d", 0, 0.5, 0.5], ["Tl", "4f", 0.25, 0.25, 0.5], ["Ag", "2b", 0, 0.5, 0], ["Br", "4i", 0.2472, 0, 0.242], ["Br", "4i", 0.2993, 0, 0.8022], ["Br", "8j", 0.0016, 0.2765, 0.7805]], "relaxed_in": "r²SCAN+rVV10", "starting_structure": "a calculated one from the Alexandria database"}, "values": {"band_gap_eV": 0.59, "gap_type": "indirect", "least_direct_gap_eV": 0.62, "band_gap_with_spin_orbit_eV": 0.57, "sizes_of_the_largest_moments_within_atomic_spheres_μB": {"Ag": 0.34, "Br": 0.14}}, "ground_state": {"method": "r²SCAN+rVV10", "program": "dft", "energy_above_hull_meV_per_atom": 80, "band_gap_eV": 0.11, "band_gap_with_spin_orbit_eV": 0.09, "magnetic_order": "antiferromagnetic"}, "notes_on_the_results": {"notes": ["The gap with spin–orbit coupling is HSE06's, less the 0.02 eV that the coupling takes from the gap in r²SCAN+rVV10 on this structure.", "The coupling changes the ground state's gap by at most a third, and on average narrows its direct gaps by under a third of the least one, so the bands are taken not to be inverted by it.", "The remaining notes are on the crystal's structure and ground state.", "The ground state's band edges weren't searched for again with spin–orbit coupling, so its gap with that may be too wide."]}, "run_times": {"this_property": ["HSE06 single point with band energies, 2 runs (30 atoms, 4 k-points, spin-polarised): 62 s (bands at 6 k-points) and 80 s (bands at 5 k-points) on 32 vCPUs (Intel Xeon).", "PBEsol+U single point (30 atoms, 4 k-points, spin-polarised): 29 s on 4 vCPUs (Intel Xeon).", "HSE06 single point (30 atoms, 4 k-points, spin-polarised): 30 s on 32 vCPUs (Intel Xeon).", "Together these used 94 vCPU-minutes."]}}